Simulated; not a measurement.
{"formula": "Co5Cu", "space_group": "Amm2", "property": "relaxed structure and formation energy", "method": {"name": "r²SCAN", "program": "dft", "known_error": "On magnetic metals in our tests, it missed measured formation enthalpies by 0.08 eV per atom and volumes by 2% on average. Its competing phases and elements may have used any of our builds. Put on one zero, their energies agreed within 0.13 meV per atom in nine of ten, but about one magnetic run in fifty ended in another state."}, "notes": ["A learned potential took the relaxation's first steps, and DFT finished it. No distortion of lower symmetry was looked for, except any that an order of spins or orbitals brings, so the crystal may be unstable against one.", "The hull is built from a list of measured and predicted phases of these elements, in the same method. Most of those were relaxed by a learned potential and then loosely by DFT, which in a few left the potential's cell as it was.", "In our tests the cohesive energies of 22 transition metals missed by 0.4 eV per atom on average, and a compound carries its elements' errors in proportion.", "The states at the Fermi level are averaged over about 0.1 eV.", "A label such as Co1 counts that element's sites, in the structure's order.", "The formation energy is relative to ferromagnetic fcc Co (lower in r²SCAN than its usual form) and fcc Cu.", "Our list of phases has no other structure of this formula, so none was compared.", "r²SCAN puts the magnetic metals Cr, Fe and Co too low in energy beside many of their compounds, so one that has been made can seem unstable, most of all where that element is among its competing phases. In our tests, the formation energies of CoSb, Co₂P, Zr₂Co, HfCo₂, FeGe, FeSi and Cr₃Si lay about 0.1 to 0.2 eV per atom above measured ones, but those of Pt's alloys with Cr or Fe (CrPt₃, FePt, FePt₃ and Fe₃Pt) lay about as far below.", "r²SCAN can give a metal moments that are too large, or that the real one lacks, and can choose the wrong order."], "structure": {"cell": {"a": 4.035, "b": 2.476, "c": 12.971}, "sites": [["Co", "2a", 0, 0, 0], ["Co", "2a", 0, 0, 0.3302], ["Co", "2a", 0, 0, 0.6657], ["Co", "2b", 0.5, 0, 0.1089], ["Co", "2b", 0.5, 0, 0.7718], ["Cu", "2b", 0.5, 0, 0.441]], "relaxed_in": "r²SCAN", "before_relaxation": {"source": "a calculated one from the Alexandria database", "space_group": "Amm2", "cell": {"a": 4.066, "b": 2.494, "c": 13.058}, "sites": [["Co", "2a", 0, 0, 0], ["Co", "2a", 0, 0, 0.3299], ["Co", "2a", 0, 0, 0.6651], ["Co", "2b", 0.5, 0, 0.1094], ["Co", "2b", 0.5, 0, 0.7713], ["Cu", "2b", 0.5, 0, 0.4406]]}}, "values": {"formation_energy_eV_per_atom": 0.076, "energy_above_hull_meV_per_atom": 76, "cohesive_energy_eV_per_atom": 4.51, "band_gap_eV": 0.0, "states_at_fermi_level_per_eV_per_atom": 0.68, "unenhanced_sommerfeld_coefficient_mJ_per_K2_per_mol_of_atoms": 1.6, "density_g_per_cm3": 9.18, "volume_Å3_per_atom": 10.8, "magnetic_order": "ferromagnetic", "kind_of_order_is_decided_in_this_method": true, "net_moment_μB_per_formula_unit": 8.91, "dimensions_of_bonding": 3, "is_polar": true, "nearest_neighbours_Å": {"Co–Co": 2.44, "Cu–Cu": 2.48}, "neighbours": {"Co1": "8 Co (2 at 2.46, 4 at 2.48 and 2 at 2.53 Å) and 4 Cu at 2.49 Å [anticuboctahedron]", "Co2": "10 Co at 2.47 to 2.53 Å and 2 Cu at 2.48 Å [anticuboctahedron]", "Co3": "12 Co (2 at 2.44, 2 at 2.47 and 8 at 2.48 Å) [anticuboctahedron]", "Co4": "10 Co (2 at 2.45, 2 at 2.46 and 6 at 2.48 Å) and 2 Cu at 2.51 Å [anticuboctahedron]", "Co5": "10 Co at 2.44 to 2.49 Å and 2 Cu at 2.52 Å [anticuboctahedron]", "Cu": "2 Cu at 2.48 Å and 10 Co at 2.48 to 2.52 Å [anticuboctahedron]"}, "lowest_mixture_of_other_formulas": [{"formula": "Co", "share_of_atoms": 0.833}, {"formula": "Cu", "share_of_atoms": 0.167}], "energy_above_that_mixture_meV_per_atom": 76}, "run_times": {"relaxation_and_ground_state": ["The learned potential PET-OMat, first guess at the structure, which DFT may not use (6 atoms): 8 s on 4 vCPUs (AMD EPYC).", "r²SCAN single point, 24 runs: from 14 s (6 atoms, 864 k-points, light settings) to 5.6 min (12 atoms, 432 k-points, spin-polarised, light settings) on 4 vCPUs, summing to 32 min.", "r²SCAN single point, 12 runs (12 atoms, spin-polarised, light settings): from 14 s (432 k-points) to 95 s (400 k-points) on 16 vCPUs (AMD EPYC), summing to 7.2 min.", "r²SCAN relaxation, 3 runs (6 atoms, spin-polarised): from 34 s (540 k-points, 2 steps) to 3.6 min (1,280 k-points, 6 steps) on 4 vCPUs, summing to 5.1 min.", "r²SCAN relaxation, 2 runs (spin-polarised): 22 s (12 atoms, 308 k-points, 7 steps) and 25 s (6 atoms, 540 k-points, 8 steps) on 16 vCPUs (AMD EPYC).", "r²SCAN single point, with its SCF unconverged, 5 runs (spin-polarised, light settings): from 3.8 min (6 atoms, 864 k-points) to 16 min (12 atoms, 432 k-points) on 4 vCPUs, summing to 36 min.", "r²SCAN single point (6 atoms, 864 k-points, spin-polarised, light settings): 69 s on 16 vCPUs (AMD EPYC).", "r²SCAN single point, 4 runs (spin-polarised, light settings): from 33 s (6 atoms, 864 k-points) to 2.3 min (12 atoms, 432 k-points) on one H100 GPU, summing to 4.3 min.", "r²SCAN single point, 3 runs (6 atoms, 864 k-points, spin-polarised, light settings): 74 to 97 s each on 4 vCPUs (AMD EPYC), summing to 4.2 min.", "r²SCAN single point with band energies (6 atoms, 1,280 k-points, bands at 561 k-points, spin-polarised): 2.5 min on 4 vCPUs (Intel Xeon Platinum 8259CL).", "Together these used 7.7 vCPU-hours and 4.3 min of an H100."]}}